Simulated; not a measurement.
{"material": "amorphous SiO₂/largely crystalline HfO₂ with an oxide layer of 75% Ba and 25% Ag", "family": "dipole layers between amorphous silica and largely crystalline hafnia", "design": {"dopant": "Ba", "codopant": "Ag", "share": 25}, "added_cations_1e14_per_cm2": {"Ag": 1.81, "Ba": 5.44}, "method": "Learned potentials made this structure. NEP89 quenched the two films, and PET-MAD relaxed them, and then, with every mass set to 25 u, melted the middle of the stack at 5000 K, held it at 3200 K for 4.5 ps, cooled it to 1400 K in 9 ps and then to 100 K, and relaxed it. r²SCAN at 500 eV (PAW, Γ point, dipole correction) then relaxed it for up to 12 steps, towards 0.12 eV/Å. Atoms tagged 0 stayed where the potentials put them, and those tagged 2 moved as one body. The undoped stacks' and crystalline oxides' values were calculated beforehand in the DFT code, with the same PAW files. A threshold shift is the vacuum step of a blank, which is the same stack with a layer of HfO₂, less this stack's.", "check_against_measurements": "This method missed its check: for six elements, differences between mean shifts were 0.32 V off, where 0.25 was allowed and predicting no change gives 0.44. That supports a large change's direction, and not its size. The other quantities are unchecked. No measured shift was compared for Ag. No measured shift was compared for Ba.", "limits": "There is no silicon channel, gate metal or fixed charge, and the layer was put at the interface by hand. The potentials have no explicit long-range electrostatics. PET-MAD's energies favour large dipoles more than r²SCAN's do, so it probably exaggerates differences between layers. The slab's free faces can set its gap. The melt's height is fixed by an assumed volume for each oxide, which the added thickness mostly repeats.", "note": "This is one small glass. Its step scatters from glass to glass by 0.6 to 1.2 V, depending on the layer, so only the mean of many is a prediction. A state's shares are as the DFT code divides it among the atoms, and another division would give other shares.", "zero_of_the_shifts": "The blank only adds HfO₂ to HfO₂, which should shift nothing, yet its vacuum step lies 0.26 ± 0.05 V from that of the stack with no layer, for an unknown cause. So the zero of these shifts is unsure by about that much, and those from the blank were mostly more negative than the measured ones.", "threshold_shift_of_all_cells_V": {"mean": -1.365, "standard_error": 0.095, "cells": 126, "mean_from_the_stack_with_no_layer": -1.102}, "r2SCAN": {"vacuum_step_hafnia_less_silica_eV": 0.46, "slab_gap_eV": 3.033, "highest_filled_state_shares": {"O": 0.95, "Si": 0.0, "Hf": 0.04, "Ba": 0.01, "Ag": 0.0}, "lowest_empty_state_shares": {"O": 0.58, "Si": 0.11, "Hf": 0.02, "Ba": 0.13, "Ag": 0.16}, "threshold_shift_V": -2.301, "largest_force_left_eV_per_angstrom": 0.113, "dopants": {"Ag": {"effective_coordination_number": 3.33, "oxygen_bond_angstrom": 2.307, "share_of_its_oxygens_on_Si": 0.5, "share_of_its_oxygens_on_Hf": 0.5}, "Ba": {"effective_coordination_number": 5.33, "oxygen_bond_angstrom": 2.681, "share_of_its_oxygens_on_Si": 0.58, "share_of_its_oxygens_on_Hf": 0.54}}, "Si_O_Si_bridges": 43, "oxygens_on_one_Si": 10, "O_O_bonds": 0}, "structure_from_the_learned_potentials": {"cell_angstrom": [10.5, 10.5, 30.0], "elements": "O Si O Si O O Si Si O Si O Si O O O O Si O O O O Si Si O O O Si O O O O O Si O O O O Si O O O O Si O O Si Si Si O O O Si O O Si O O O O O O Si Si O O O O O Si Si Si Si O Hf O O Hf O O O Hf Hf O O O Hf O Hf O Hf O O Hf O O O O Hf O O O O O Hf Hf O O Hf Hf O O Hf Hf O Hf O O Hf O O O O O O O O Hf O Hf O Hf O O O O O O Hf O O O Hf Hf Hf Ba Ag Ba O Ba Ba Ba O O O Ag O Ba O O", "tags": "001110000111110001010111100110010101011101101011111100110110000000000011112222222112121111212222121111112121222222222121111222211122121211112111111111111111111", "positions_angstrom": [[10.264, 2.8, 5.675], [2.263, 7.018, 7.219], [4.321, 7.741, 13.869], [4.195, 9.441, 14.263], [3.758, 7.348, 11.26], [3.798, 2.827, 8.464], [10.419, 5.594, 7.715], [8.931, 3.667, 6.184], [3.517, 6.931, 6.216], [4.731, 8.144, 12.285], [6.113, 2.436, 9.432], [4.516, 2.544, 9.857], [7.414, 2.688, 12.365], [4.542, 0.986, 10.414], [2.628, 7.058, 8.8], [5.298, 7.05, 8.04], [6.586, 6.3, 8.632], [5.329, 9.943, 15.21], [7.691, 7.498, 8.697], [8.603, 6.802, 10.996], [1.378, 5.684, 7.036], [8.823, 7.541, 17.464], [1.103, 10.461, 14.606], [9.015, 2.522, 10.112], [1.067, 0.14, 11.142], [4.754, 1.205, 6.523], [3.985, 2.627, 6.86], [7.352, 0.544, 10.698], [9.956, 7.511, 16.284], [5.816, 10.239, 8.493], [1.142, 0.468, 6.305], [4.413, 9.721, 12.614], [9.658, 3.0, 8.745], [0.701, 0.609, 16.041], [2.437, 2.69, 6.311], [2.737, 4.384, 13.167], [10.167, 6.987, 8.491], [7.046, 6.408, 11.482], [3.876, 3.512, 10.993], [0.188, 9.265, 14.074], [7.506, 3.908, 5.397], [1.344, 8.064, 10.784], [6.061, 0.784, 9.741], [3.308, 9.922, 7.615], [9.577, 1.309, 12.228], [5.055, 7.336, 6.453], [0.643, 9.438, 10.174], [9.046, 7.555, 9.578], [6.349, 5.766, 10.151], [2.652, 9.713, 14.761], [9.571, 9.007, 10.079], [2.429, 4.026, 11.65], [1.452, 8.335, 6.711], [1.031, 9.946, 8.712], [2.454, 6.94, 10.373], [1.304, 2.827, 11.469], [5.306, 8.948, 6.229], [2.0, 5.446, 10.875], [6.263, 7.863, 11.828], [5.923, 6.235, 5.587], [10.247, 4.506, 8.897], [1.723, 9.815, 7.29], [6.281, 4.722, 6.158], [6.855, 5.044, 7.648], [4.933, 3.802, 6.23], [8.547, 2.899, 7.566], [9.44, 5.187, 6.493], [0.447, 2.175, 8.16], [0.943, 2.064, 6.59], [4.836, 10.209, 7.188], [0.689, 1.412, 12.064], [8.262, 1.79, 11.362], [5.391, 1.029, 18.382], [2.302, 7.386, 20.603], [0.633, 6.361, 24.539], [0.628, 8.803, 24.601], [9.382, 2.415, 24.178], [2.378, 6.41, 22.581], [4.128, 6.36, 24.538], [2.38, 1.163, 22.597], [2.378, 7.656, 24.17], [3.959, 2.301, 17.805], [5.196, 3.807, 18.319], [9.379, 9.135, 22.788], [4.138, 0.002, 21.035], [5.881, 2.415, 24.178], [4.149, 7.75, 21.085], [5.893, 0.595, 20.287], [6.987, 5.618, 12.846], [5.888, 4.211, 20.143], [5.876, 6.414, 22.58], [0.005, 3.446, 16.532], [0.632, 4.998, 23.062], [2.379, 3.881, 22.781], [7.63, 8.803, 24.603], [0.63, 3.56, 24.597], [7.87, 10.483, 20.936], [9.379, 7.659, 24.171], [7.029, 2.409, 20.28], [9.965, 5.529, 14.513], [8.111, 7.577, 20.606], [2.196, 3.556, 18.086], [9.284, 6.134, 18.207], [9.383, 5.788, 20.318], [4.13, 10.25, 23.079], [2.294, 0.88, 18.166], [9.382, 6.411, 22.584], [0.077, 5.442, 16.39], [7.631, 10.251, 23.081], [5.881, 3.886, 22.784], [7.631, 1.118, 24.556], [2.38, 2.413, 24.179], [0.63, 10.25, 23.079], [9.383, 3.881, 22.779], [7.633, 4.997, 23.06], [0.633, 1.116, 24.555], [4.128, 8.801, 24.599], [9.136, 2.104, 20.378], [4.131, 1.115, 24.554], [3.583, 2.331, 20.011], [4.113, 4.683, 20.987], [5.866, 6.106, 19.312], [0.93, 2.295, 20.042], [5.881, 9.139, 22.791], [7.633, 3.56, 24.593], [5.88, 1.167, 22.597], [5.879, 7.657, 24.17], [9.351, 3.85, 19.605], [9.383, 9.097, 20.345], [0.439, 10.342, 20.978], [4.129, 4.997, 23.062], [2.379, 9.136, 22.788], [7.576, 5.044, 21.014], [9.381, 1.162, 22.598], [0.183, 7.547, 20.394], [7.628, 6.363, 24.534], [2.317, 9.126, 19.612], [2.325, 0.603, 20.278], [0.728, 5.027, 20.987], [4.106, 2.831, 15.88], [4.129, 3.558, 24.595], [0.619, 2.053, 17.822], [6.012, 7.579, 20.567], [2.319, 4.013, 20.064], [4.282, 5.888, 17.295], [8.874, 4.021, 13.433], [1.617, 6.895, 13.666], [6.118, 9.238, 19.482], [5.277, 3.439, 13.631], [8.423, 7.726, 14.207], [7.058, 10.262, 17.094], [7.412, 7.661, 16.719], [1.853, 6.15, 16.111], [9.461, 1.185, 18.65], [1.98, 3.181, 15.17], [2.542, 6.009, 19.225], [1.484, 8.872, 17.33], [1.347, 1.205, 13.536], [9.184, 8.885, 18.338]]}, "structure_after_r2SCAN": {"cell_angstrom": [10.5, 10.5, 30.0], "elements": "O Si O Si O O Si Si O Si O Si O O O O Si O O O O Si Si O O O Si O O O O O Si O O O O Si O O O O Si O O Si Si Si O O O Si O O Si O O O O O O Si Si O O O O O Si Si Si Si O Hf O O Hf O O O Hf Hf O O O Hf O Hf O Hf O O Hf O O O O Hf O O O O O Hf Hf O O Hf Hf O O Hf Hf O Hf O O Hf O O O O O O O O Hf O Hf O Hf O O O O O O Hf O O O Hf Hf Hf Ba Ag Ba O Ba Ba Ba O O O Ag O Ba O O", "tags": "001110000111110001010111100110010101011101101011111100110110000000000011112222222112121111212222121111112121222222222121111222211122121211112111111111111111111", "positions_angstrom": [[10.264, 2.8, 5.675], [2.263, 7.018, 7.219], [4.443, 7.672, 13.791], [4.343, 9.37, 14.2], [3.828, 7.31, 11.197], [3.798, 2.827, 8.464], [10.419, 5.594, 7.715], [8.931, 3.667, 6.184], [3.517, 6.931, 6.216], [4.819, 8.092, 12.218], [6.134, 2.421, 9.405], [4.542, 2.535, 9.844], [7.492, 2.615, 12.359], [4.575, 0.984, 10.416], [2.628, 7.058, 8.8], [5.298, 7.05, 8.04], [6.586, 6.3, 8.632], [5.498, 9.831, 15.135], [7.691, 7.498, 8.697], [8.647, 6.726, 10.952], [1.378, 5.684, 7.036], [9.102, 7.36, 17.299], [1.232, 10.35, 14.534], [9.037, 2.498, 10.101], [1.168, 0.14, 11.098], [4.754, 1.205, 6.523], [3.985, 2.627, 6.86], [7.39, 0.515, 10.672], [10.227, 7.33, 16.109], [5.816, 10.239, 8.493], [1.142, 0.468, 6.305], [4.535, 9.668, 12.546], [9.658, 3.0, 8.745], [0.831, 0.422, 15.986], [2.437, 2.69, 6.311], [2.842, 4.372, 13.141], [10.167, 6.987, 8.491], [7.092, 6.344, 11.446], [3.918, 3.522, 10.955], [0.32, 9.187, 13.936], [7.506, 3.908, 5.397], [1.383, 8.054, 10.785], [6.09, 0.778, 9.742], [3.308, 9.922, 7.615], [9.662, 1.235, 12.17], [5.055, 7.336, 6.453], [0.68, 9.424, 10.185], [9.055, 7.552, 9.577], [6.372, 5.71, 10.123], [2.792, 9.628, 14.672], [9.605, 8.985, 10.099], [2.48, 4.017, 11.642], [1.452, 8.335, 6.711], [1.031, 9.946, 8.712], [2.481, 6.923, 10.375], [1.361, 2.815, 11.477], [5.306, 8.948, 6.229], [2.029, 5.432, 10.87], [6.338, 7.809, 11.737], [5.923, 6.235, 5.587], [10.247, 4.506, 8.897], [1.723, 9.815, 7.29], [6.281, 4.722, 6.158], [6.855, 5.044, 7.648], [4.933, 3.802, 6.23], [8.547, 2.899, 7.566], [9.44, 5.187, 6.493], [0.447, 2.175, 8.16], [0.943, 2.064, 6.59], [4.836, 10.209, 7.188], [0.777, 1.379, 12.055], [8.334, 1.729, 11.352], [5.63, 0.778, 18.223], [2.59, 7.152, 20.458], [0.91, 6.103, 24.362], [0.905, 8.544, 24.423], [9.66, 2.157, 24.0], [2.656, 6.152, 22.403], [4.406, 6.102, 24.36], [2.657, 0.904, 22.419], [2.656, 7.398, 23.992], [4.2, 2.051, 17.677], [5.434, 3.554, 18.183], [9.656, 8.877, 22.61], [4.412, -0.234, 20.859], [6.159, 2.156, 24.001], [4.435, 7.511, 20.936], [6.169, 0.343, 20.13], [7.028, 5.55, 12.8], [6.163, 3.976, 19.981], [6.154, 6.156, 22.402], [0.213, 3.229, 16.385], [0.909, 4.739, 22.885], [2.657, 3.622, 22.604], [7.908, 8.545, 24.425], [0.908, 3.301, 24.42], [8.152, 10.254, 20.766], [9.657, 7.4, 23.993], [7.288, 2.17, 20.096], [10.139, 5.353, 14.399], [8.387, 7.332, 20.439], [2.439, 3.334, 17.942], [9.545, 5.939, 18.026], [9.658, 5.549, 20.152], [4.407, 9.991, 22.901], [2.528, 0.662, 18.014], [9.66, 6.152, 22.406], [0.269, 5.217, 16.276], [7.908, 9.992, 22.903], [6.159, 3.627, 22.606], [7.909, 0.859, 24.378], [2.658, 2.154, 24.001], [0.907, 9.991, 22.902], [9.661, 3.622, 22.602], [7.911, 4.739, 22.882], [0.911, 0.857, 24.378], [4.405, 8.543, 24.421], [9.397, 1.879, 20.238], [4.409, 0.857, 24.377], [3.825, 2.09, 19.844], [4.384, 4.44, 20.811], [6.145, 5.864, 19.133], [1.179, 2.06, 19.906], [6.158, 8.881, 22.614], [7.911, 3.302, 24.416], [6.158, 0.908, 22.419], [6.157, 7.399, 23.992], [9.632, 3.615, 19.403], [9.658, 8.851, 20.209], [0.714, 10.1, 20.804], [4.407, 4.738, 22.884], [2.656, 8.877, 22.61], [7.862, 4.792, 20.837], [9.658, 0.903, 22.42], [0.462, 7.308, 20.21], [7.906, 6.104, 24.356], [2.609, 8.891, 19.453], [2.595, 0.361, 20.128], [0.994, 4.785, 20.817], [4.335, 2.661, 15.761], [4.407, 3.3, 24.417], [0.84, 1.852, 17.708], [6.293, 7.328, 20.398], [2.58, 3.782, 19.92], [4.501, 5.623, 17.158], [8.942, 3.927, 13.399], [1.745, 6.846, 13.687], [6.406, 9.0, 19.319], [5.349, 3.362, 13.574], [8.596, 7.594, 14.116], [7.375, 10.106, 16.978], [7.691, 7.492, 16.555], [2.052, 5.903, 16.006], [9.684, 0.962, 18.508], [2.211, 3.087, 15.135], [2.809, 5.783, 19.075], [1.742, 8.667, 17.231], [1.447, 1.136, 13.506], [9.47, 8.679, 18.184]]}, "run_times": ["melt and quench of 2 cells with the learned potential PET-MAD, 64 runs (159 atoms): 2,078 to 5,082 s each on 4 vCPUs (AMD EPYC, Intel Xeon).", "r²SCAN relaxation, 126 runs (159 atoms): 127 to 819 s each on 16 vCPUs (AMD EPYC, Intel Xeon).", "HSE06 single point, 4 runs (159 atoms): 568 to 1,014 s each on 16 vCPUs (AMD EPYC, Intel Xeon)."]}